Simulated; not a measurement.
{"formula": "Cs2B12Br12", "space_group": "R-3", "property": "band gap under pressure", "method": {"name": "r²SCAN+rVV10, from cells of slightly less and more volume with the shape and atoms relaxed, at 0 K", "program": "dft", "known_error": "In our tests of r²SCAN on nine mostly stiff crystals without moments, the gap's dE/d ln V was on average 1.0 eV from the measured one and its dE/dP 7 meV per GPa, though a soft crystal's error per GPa can be many times that."}, "notes": ["The remaining notes are on the crystal's structure and ground state.", "The gap in r²SCAN+rVV10 is typically 20 to 30% too narrow, by our tests."], "caution": "Some of these results are doubtful; see the notes after them.", "values": {"gap_slope_with_pressure_meV_per_GPa": -6.3, "gap_slope_with_log_volume_eV": 0.07, "least_direct_gap_slope_with_log_volume_eV": 0.07, "hydrostatic_bulk_modulus_GPa": 10.4}, "structure": {"cell": {"a": 9.819, "c": 46.512}, "sites": [["Cs", "6c", 0, 0, 0.1269], ["Cs", "6c", 0, 0, 0.2874], ["B", "18f", 0.0218, 0.1142, 0.529], ["B", "18f", 0.034, 0.9163, 0.9712], ["B", "18f", 0.036, 0.1839, 0.493], ["B", "18f", 0.0549, 0.8641, 0.0069], ["Br", "18f", 0.0162, 0.745, 0.1833], ["Br", "18f", 0.0409, 0.2582, 0.6508], ["Br", "18f", 0.0436, 0.2446, 0.5622], ["Br", "18f", 0.0713, 0.8192, 0.9377]], "relaxed_in": "r²SCAN+rVV10", "starting_structure": "a calculated one from the Materials Project"}, "ground_state": {"method": "r²SCAN+rVV10", "program": "dft", "energy_above_hull_meV_per_atom": 0, "band_gap_eV": 3.16, "magnetic_order": "none"}, "notes_on_the_results": {"notes": ["With 2% less and more volume (steps of 0.02 in ln V), and the shape and atoms relaxed, the pressure changes by +0.22 and −0.19 GPa, which is a bulk modulus of 10.4 GPa. Each 1% of volume changes a by 0.27% and c by 0.46%.", "The r²SCAN+rVV10 gap changes by −2 meV when squeezed and by +1 meV when stretched, so dE/d ln V is 0.07 eV and dE/dP is −6.3 meV per GPa.", "The gap stays direct, so the least direct gap has nearly the same slope.", "A slope of under 1 eV in the volume is within the method's error, so even its sign is unsure."]}, "run_times": {"this_property": ["r²SCAN+rVV10 relaxation in a fixed cell, 5 runs (52 atoms, 32 k-points): from 20 s (1 step) to 43 s (5 steps) on 16 vCPUs (AMD EPYC), summing to 2.5 min.", "r²SCAN+rVV10 single point with band energies, 3 runs (52 atoms, 16 k-points, bands at 29 k-points): 25 to 29 s each on 16 vCPUs (AMD EPYC), summing to 82 s.", "Together these used 62 vCPU-minutes."]}}